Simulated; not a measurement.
{"formula": "LaBiSe3", "space_group": "P2_1/m", "property": "dielectric response", "method": {"name": "r²SCAN perturbation theory for the field, and r²SCAN+rVV10 finite displacements for the vibrations, at 0 K", "program": "dft", "known_error": "In our tests of r²SCAN on salts of Pb or Bi, without spin–orbit coupling, the static permittivity was typically 17% from the measured one and up to 68% (12 crystals), and the electronic permittivity was typically 26% too low where it was over 10 (6 crystals)."}, "notes": ["The indices and the reflectance, at normal incidence, hold well below the gap and above the vibrations, and the polarisability is by Clausius and Mossotti's relation. A single permittivity is a mean over directions, and the single index and the reflectance follow from the mean electronic permittivity. The principal indices are listed lowest first, and the birefringence is their spread.", "Tensors have x along a and y in the plane of a and b, and a Born tensor is that of the atom at its site's listed position, with a row for each direction of the field. An element's sites are numbered in the structure's order.", "The listed frequencies are harmonic, at Γ and transverse, with each degenerate set given once. Stability away from Γ wasn't calculated.", "The remaining notes are on the crystal's structure and ground state.", "Without spin–orbit coupling, the gap in r²SCAN+rVV10 of a compound of Pb, Bi or Po can be far wider than the real one, as it is in PbTe and Bi₂Te₃.", "With spin–orbit coupling a gap in r²SCAN+rVV10 is usually too narrow, so it needn't be nearer the real one than the gap without."], "caution": "Some of these results are doubtful; see the notes after them.", "structure": {"cell": {"a": 8.231, "b": 4.204, "c": 8.463, "beta": 93.28}, "sites": [["La", "2e", 0.1234, 0.25, 0.2831], ["Bi", "2e", 0.6529, 0.25, 0.1642], ["Se", "2e", 0.1173, 0.25, 0.899], ["Se", "2e", 0.611, 0.25, 0.821], ["Se", "2e", 0.8148, 0.25, 0.4718]], "relaxed_in": "r²SCAN+rVV10", "starting_structure": "a calculated one from the Alexandria database"}, "values": {"static_permittivity": 38.4, "electronic_permittivity": 11.0, "ionic_permittivity": 27.4, "refractive_index": 3.32, "principal_refractive_indices": [3.215, 3.281, 3.459], "birefringence": 0.244, "reflectance_below_the_gap": 0.288, "electronic_polarisability_Å3_per_formula_unit": 26.9, "static_permittivity_tensor": [[32.7, 0, 6.0], [0, 55.2, 0], [6.0, 0, 27.4]], "electronic_permittivity_tensor": [[10.5, 0, 0.2], [0, 12.0, 0], [0.2, 0, 10.6]], "born_charges_e": [{"site": "La", "mean": 4.47, "tensor": [[4.16, 0, -0.45], [0, 4.38, 0], [-0.91, 0, 4.87]]}, {"site": "Bi", "mean": 5.34, "tensor": [[4.97, 0, 1.63], [0, 6.36, 0], [1.82, 0, 4.69]]}, {"site": "Se1", "mean": -3.27, "tensor": [[-3.28, 0, -0.72], [0, -4.61, 0], [-0.49, 0, -1.92]]}, {"site": "Se2", "mean": -3.5, "tensor": [[-4.06, 0, -0.06], [0, -4.01, 0], [0.4, 0, -2.43]]}, {"site": "Se3", "mean": -3.04, "tensor": [[-1.79, 0, -0.39], [0, -2.12, 0], [-0.81, 0, -5.21]]}], "infrared_active_frequencies_cm-1": [48, 79, 84, 84, 104, 123, 130, 130, 138, 147, 157, 188], "permittivity_that_each_adds": [5.39, 0.95, 7.08, 3.8, 3.86, 2.63, 1.59, 0.4, 0.36, 0.49, 0.14, 0.71], "other_optical_frequencies_cm-1": [40, 41, 58, 65, 92, 111, 112, 120, 130, 131, 134, 140, 151, 161, 187], "highest_polar_longitudinal_frequency_cm-1": 223}, "ground_state": {"method": "r²SCAN+rVV10", "program": "dft", "energy_above_hull_meV_per_atom": 43, "magnetic_order": "none"}, "notes_on_the_results": {"notes": ["The least direct gap is only 1.23 eV in r²SCAN+rVV10, whose gaps are usually too narrow, and spin–orbit coupling is left out, so the electronic permittivity and the figures that follow from it may be far off.", "Of the 27.4 that the ions add to the mean permittivity, 7.08 comes from the vibration at 84 cm⁻¹ (kinetic energy 87% Se), 5.39 from that at 48 cm⁻¹ (57% Bi, 24% La and 19% Se) and 3.86 from that at 104 cm⁻¹ (53% Se, 31% La and 16% Bi). The polar vibrations' mean frequency, weighted by what each adds and taken over inverse squares, is 76 cm⁻¹.", "The lowest optical vibration's kinetic energy is 62% Bi, 23% Se and 15% La, and the highest one's 92% Se.", "Spin–orbit coupling more than halves the gap in r²SCAN+rVV10, so these values, which leave it out, may be far off.", "The structure's symmetry forbids piezoelectricity.", "The remaining notes are on the crystal's structure and ground state.", "Another structure of this formula, one from Alexandria in space group Pnma, lies 22 meV per atom below the crystal."]}, "run_times": {"this_property": ["r²SCAN+rVV10 finite-difference Γ-point phonons with their ground state (10 atoms, 80 k-points): 2.5 min on 16 vCPUs (Intel Xeon).", "r²SCAN DFPT permittivity and Born charges with their ground state (10 atoms, 80 k-points, 396-point k-mesh for the density and further k-points of its own for the field's response): 4.2 min on 16 vCPUs (Intel Xeon).", "Together these used 1.8 vCPU-hours."]}}